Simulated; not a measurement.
{"material": "amorphous SiO₂/largely crystalline HfO₂ with an oxide layer of Ce, at 3.6×10¹⁴ cations/cm²", "family": "thinner and thicker dipole layers between amorphous silica and largely crystalline hafnia", "design": {"dopant": "Ce", "codopant": null, "share": 50, "cations": 4}, "added_cations_1e14_per_cm2": {"Ce": 3.63}, "method": "Learned potentials made this structure. NEP89 quenched the two films, and PET-MAD relaxed them, and then, with every mass set to 25 u, melted the middle of the stack at 5000 K, held it at 3200 K for 4.5 ps, cooled it to 1400 K in 9 ps and then to 100 K, and relaxed it. r²SCAN at 500 eV (PAW, Γ point, dipole correction) then relaxed it for up to 12 steps, towards 0.12 eV/Å. Atoms tagged 0 stayed where the potentials put them, and those tagged 2 moved as one body. The undoped stacks' and crystalline oxides' values were calculated beforehand in the DFT code, with the same PAW files. A threshold shift is the vacuum step of a blank, which is the same stack with a layer of HfO₂, less this stack's. The blank's layer has as many cations as this one. What HSE06 adds to the blank is taken from a blank with eight. No cell was tested for whether bonds still join the silica to the hafnia.", "check_against_measurements": "At this dose the method failed its check. With La, Al and Y, mean shifts from the blank were 0.165 V off, where predicting no shift gives 0.166, though the three came out in the measured order. From the stack with no layer, which wasn't the check's zero, they were 0.05 V off. The measured values were interpolated or scaled from other doses, and the other elements and quantities are unchecked at this one. No measured shift was compared for Ce.", "limits": "There is no silicon channel, gate metal or fixed charge, and the layer was put at the interface by hand. The potentials have no explicit long-range electrostatics. PET-MAD's energies favour large dipoles more than r²SCAN's do, so it probably exaggerates differences between layers. The slab's free faces can set its gap. The melt's height is fixed by an assumed volume for each oxide, which the added thickness mostly repeats.", "note": "This is one small glass. Its step scatters from glass to glass by 0.6 to 1.2 V, depending on the layer, so only the mean of many is a prediction. A state's shares are as the DFT code divides it among the atoms, and another division would give other shares.", "zero_of_the_shifts": "The blank only adds HfO₂ to HfO₂, which should shift nothing, yet its vacuum step lies 0.21 ± 0.05 V from that of the stack with no layer, for an unknown cause. So the zero of these shifts is unsure by about that much, and those from the blank were mostly more negative than the measured ones.", "threshold_shift_of_all_cells_V": {"mean": -0.343, "standard_error": 0.061, "cells": 125, "mean_from_the_stack_with_no_layer": -0.133}, "r2SCAN": {"vacuum_step_hafnia_less_silica_eV": -0.873, "slab_gap_eV": 1.363, "highest_filled_state_shares": {"O": 0.95, "Si": 0.0, "Hf": 0.05, "Ce": 0.0}, "lowest_empty_state_shares": {"O": 0.04, "Si": 0.0, "Hf": 0.0, "Ce": 0.96}, "threshold_shift_V": -0.375, "largest_force_left_eV_per_angstrom": 0.117, "dopants": {"Ce": {"effective_coordination_number": 4.91, "oxygen_bond_angstrom": 2.236, "share_of_its_oxygens_on_Si": 0.47, "share_of_its_oxygens_on_Hf": 0.53}}, "Si_O_Si_bridges": 43, "oxygens_on_one_Si": 10, "O_O_bonds": 0}, "structure_from_the_learned_potentials": {"cell_angstrom": [10.5, 10.5, 28.0], "elements": "O O O O O O O O O O Si O O Si O Si O Si Si Si O O Si O Si Si O O O O O O O O O Si Si Si Si O O O O Si Si Si Si O O O O O O Si O Si Si Si O Si Si O O O Si O O O O O O O Hf O O Hf O O O Hf Hf O Hf O Hf Hf Hf Hf O Hf O O Hf O O O Hf Hf Hf O O O O O O O O O O O O Hf Hf O Hf Hf O O O Hf O O Hf O O O O O Hf O O O O O O Hf O O Hf O O O O Hf O Ce O O Ce O O O Ce O Ce O", "tags": "000000101001100110010111001110000001011111110011010100101011101010111111111211222211112211212122112222211112221211221211111121212122122122112222111111111111", "positions_angstrom": [[5.554, 1.892, 6.217], [6.562, 4.452, 5.709], [10.26, 9.547, 7.654], [0.335, 1.472, 8.773], [4.855, 10.169, 7.582], [3.696, 0.195, 5.241], [8.123, 4.694, 11.97], [0.95, 10.071, 5.328], [4.874, 9.328, 12.44], [6.982, 8.707, 7.682], [5.445, 3.518, 6.511], [6.555, 6.564, 16.697], [2.182, 9.836, 12.32], [2.313, 3.588, 6.145], [0.058, 5.784, 7.92], [3.487, 7.241, 9.515], [2.948, 5.016, 12.418], [0.138, 5.9, 6.306], [1.889, 1.726, 8.377], [6.654, 7.958, 15.869], [4.656, 7.613, 8.487], [2.018, 7.012, 8.886], [3.37, 8.701, 12.217], [7.564, 3.482, 9.763], [2.177, 0.62, 5.701], [10.296, 10.442, 8.983], [6.596, 2.763, 12.416], [0.291, 8.069, 12.177], [8.921, 2.148, 11.488], [8.821, 9.131, 5.624], [3.919, 3.954, 6.053], [5.776, 3.847, 8.101], [0.394, 7.495, 5.956], [2.238, 0.575, 7.309], [6.264, 9.827, 5.441], [5.688, 10.276, 11.374], [7.304, 8.705, 6.069], [3.438, 1.992, 11.035], [0.869, 5.932, 9.309], [3.21, 7.614, 13.381], [8.878, 0.076, 9.79], [6.66, 5.826, 10.108], [3.008, 8.036, 16.595], [3.16, 4.729, 10.826], [7.601, 5.665, 6.151], [6.919, 4.729, 8.905], [8.716, 0.541, 11.355], [8.491, 1.2, 14.475], [7.612, 5.646, 7.774], [4.02, 5.9, 10.182], [9.173, 5.46, 5.705], [9.992, 2.167, 16.933], [2.057, 3.175, 7.692], [10.387, 9.056, 6.112], [0.751, 9.685, 10.078], [5.102, 0.3, 6.097], [7.142, 5.98, 11.666], [5.566, 8.991, 8.447], [1.689, 4.711, 10.067], [0.703, 9.541, 11.698], [7.736, 3.246, 11.373], [7.103, 7.134, 5.614], [4.725, 1.058, 11.299], [1.957, 2.213, 5.278], [9.878, 6.768, 11.908], [1.336, 4.87, 5.795], [5.806, 9.511, 9.95], [8.268, 7.156, 11.899], [4.06, 3.431, 10.598], [10.239, 6.327, 10.381], [2.766, 1.431, 9.672], [7.224, 0.086, 11.83], [6.761, 2.248, 14.32], [8.07, 7.816, 15.101], [8.165, 10.076, 18.796], [1.332, 7.255, 21.227], [4.048, 0.731, 16.724], [5.503, 0.666, 14.387], [8.331, 5.889, 22.703], [10.082, 4.59, 22.331], [4.834, 2.006, 21.23], [4.834, 5.886, 22.699], [10.193, 6.16, 18.572], [4.92, 1.734, 19.043], [10.236, 0.78, 15.229], [6.33, 0.086, 18.421], [6.58, 9.839, 22.329], [6.584, 4.593, 22.33], [0.02, 4.529, 15.392], [4.93, 2.756, 17.019], [6.58, 8.366, 20.937], [6.23, 4.046, 17.989], [1.331, 2.004, 21.231], [1.39, 7.278, 19.057], [1.33, 8.695, 22.752], [8.33, 0.637, 22.706], [3.286, 8.078, 18.567], [8.111, 3.156, 17.307], [10.08, 9.84, 22.33], [3.083, 3.116, 20.945], [10.082, 3.116, 20.944], [8.329, 8.696, 22.749], [4.835, 3.446, 22.756], [5.202, 3.428, 15.18], [1.129, 9.76, 14.957], [6.697, 1.617, 16.962], [8.634, 5.051, 17.637], [4.828, 0.637, 22.702], [10.082, 8.366, 20.94], [3.082, 8.367, 20.94], [1.214, 1.643, 19.108], [8.331, 7.254, 21.224], [1.264, 3.48, 16.68], [7.853, 3.749, 15.359], [4.831, 7.255, 21.225], [3.083, 4.59, 22.332], [4.472, 9.673, 18.872], [1.332, 5.885, 22.7], [2.558, 4.599, 15.065], [6.684, 5.944, 18.573], [10.05, 10.124, 16.914], [1.119, 2.19, 14.906], [1.015, 8.716, 16.591], [4.919, 6.955, 19.031], [8.333, 3.447, 22.756], [1.876, 9.722, 18.198], [10.079, 5.837, 20.744], [9.988, 10.498, 12.243], [8.332, 2.004, 21.231], [5.375, 7.843, 14.849], [1.331, 3.444, 22.759], [3.074, 0.588, 20.745], [6.249, 9.288, 16.727], [3.082, 5.839, 20.745], [10.077, 0.588, 20.746], [3.044, 0.865, 18.596], [4.831, 8.694, 22.753], [6.579, 0.588, 20.745], [9.838, 0.707, 18.636], [2.986, 2.85, 17.507], [1.329, 0.636, 22.704], [6.583, 5.838, 20.742], [6.584, 3.117, 20.942], [3.08, 9.842, 22.33], [5.907, 5.982, 12.714], [1.3, 3.858, 13.454], [8.324, 7.006, 19.148], [2.343, 2.32, 12.182], [4.296, 5.832, 14.157], [10.269, 5.725, 13.091], [10.353, 7.081, 16.721], [8.49, 2.162, 19.078], [4.283, 9.788, 15.16], [0.757, 4.581, 18.174], [8.952, 5.823, 15.226], [3.304, 8.331, 10.66]]}, "structure_after_r2SCAN": {"cell_angstrom": [10.5, 10.5, 28.0], "elements": "O O O O O O O O O O Si O O Si O Si O Si Si Si O O Si O Si Si O O O O O O O O O Si Si Si Si O O O O Si Si Si Si O O O O O O Si O Si Si Si O Si Si O O O Si O O O O O O O Hf O O Hf O O O Hf Hf O Hf O Hf Hf Hf Hf O Hf O O Hf O O O Hf Hf Hf O O O O O O O O O O O O Hf Hf O Hf Hf O O O Hf O O Hf O O O O O Hf O O O O O O Hf O O Hf O O O O Hf O Ce O O Ce O O O Ce O Ce O", "tags": "000000101001100110010111001110000001011111110011010100101011101010111111111211222211112211212122112222211112221211221211111121212122122122112222111111111111", "positions_angstrom": [[5.554, 1.892, 6.217], [6.562, 4.452, 5.709], [10.26, 9.547, 7.654], [0.335, 1.472, 8.773], [4.855, 10.169, 7.582], [3.696, 0.195, 5.241], [8.256, 4.698, 11.901], [0.95, 10.071, 5.328], [4.868, 9.367, 12.37], [6.982, 8.707, 7.682], [5.445, 3.518, 6.511], [6.438, 6.655, 16.462], [2.224, 9.91, 12.27], [2.313, 3.588, 6.145], [0.058, 5.784, 7.92], [3.48, 7.241, 9.486], [2.974, 5.042, 12.377], [0.138, 5.9, 6.306], [1.889, 1.726, 8.377], [6.674, 8.064, 15.678], [4.656, 7.613, 8.487], [2.033, 6.994, 8.83], [3.371, 8.742, 12.137], [7.652, 3.497, 9.691], [2.177, 0.62, 5.701], [10.296, 10.442, 8.983], [6.626, 2.826, 12.276], [0.359, 8.096, 12.167], [8.977, 2.145, 11.43], [8.821, 9.131, 5.624], [3.919, 3.954, 6.053], [5.776, 3.847, 8.101], [0.394, 7.495, 5.956], [2.238, 0.575, 7.309], [6.264, 9.827, 5.441], [5.72, 10.302, 11.33], [7.304, 8.705, 6.069], [3.477, 2.012, 11.016], [0.894, 5.922, 9.285], [3.208, 7.67, 13.302], [8.882, 0.055, 9.793], [6.688, 5.817, 10.116], [2.997, 8.086, 16.376], [3.169, 4.736, 10.795], [7.601, 5.665, 6.151], [6.919, 4.729, 8.905], [8.734, 0.546, 11.345], [8.462, 1.262, 14.272], [7.612, 5.646, 7.774], [4.027, 5.922, 10.181], [9.173, 5.46, 5.705], [9.718, 2.112, 16.761], [2.057, 3.175, 7.692], [10.387, 9.056, 6.112], [0.762, 9.698, 10.072], [5.102, 0.3, 6.097], [7.249, 5.976, 11.64], [5.566, 8.991, 8.447], [1.711, 4.696, 10.026], [0.736, 9.576, 11.688], [7.822, 3.263, 11.291], [7.103, 7.134, 5.614], [4.785, 1.091, 11.211], [1.957, 2.213, 5.278], [9.961, 6.789, 11.9], [1.336, 4.87, 5.795], [5.848, 9.498, 9.939], [8.352, 7.165, 11.893], [4.078, 3.449, 10.557], [10.305, 6.34, 10.385], [2.751, 1.448, 9.685], [7.245, 0.096, 11.819], [6.752, 2.314, 14.179], [8.119, 7.859, 14.984], [8.051, 10.112, 18.571], [1.258, 7.398, 20.98], [4.01, 0.85, 16.511], [5.464, 0.769, 14.196], [8.258, 6.032, 22.455], [10.008, 4.733, 22.084], [4.761, 2.148, 20.982], [4.761, 6.029, 22.452], [10.104, 6.264, 18.373], [4.86, 1.852, 18.803], [10.184, 0.746, 15.021], [6.234, 0.217, 18.214], [6.506, 9.981, 22.082], [6.511, 4.736, 22.082], [0.127, 4.477, 15.425], [4.823, 2.885, 16.782], [6.507, 8.509, 20.69], [6.109, 4.167, 17.767], [1.258, 2.147, 20.984], [1.303, 7.406, 18.8], [1.257, 8.838, 22.505], [8.256, 0.78, 22.459], [3.232, 8.17, 18.347], [7.958, 3.251, 17.154], [10.006, 9.983, 22.082], [3.009, 3.258, 20.698], [10.009, 3.259, 20.696], [8.255, 8.838, 22.502], [4.762, 3.589, 22.509], [5.188, 3.574, 14.961], [1.031, 9.711, 14.726], [6.584, 1.741, 16.694], [8.541, 5.141, 17.457], [4.755, 0.779, 22.454], [10.008, 8.508, 20.692], [3.008, 8.51, 20.692], [1.088, 1.788, 18.694], [8.258, 7.397, 20.977], [0.988, 3.262, 16.911], [7.866, 3.831, 15.186], [4.757, 7.397, 20.978], [3.01, 4.733, 22.084], [4.425, 9.779, 18.635], [1.259, 6.028, 22.453], [2.741, 4.811, 14.93], [6.612, 6.06, 18.345], [10.021, 10.109, 16.717], [1.125, 2.131, 14.958], [0.987, 8.716, 16.373], [4.867, 7.077, 18.792], [8.259, 3.59, 22.509], [1.871, 9.815, 17.929], [10.006, 5.98, 20.497], [10.01, 10.515, 12.256], [8.258, 2.146, 20.984], [5.437, 8.006, 14.61], [1.258, 3.586, 22.512], [3.001, 0.731, 20.498], [6.244, 9.399, 16.522], [3.008, 5.982, 20.498], [10.004, 0.73, 20.499], [2.995, 0.952, 18.35], [4.758, 8.837, 22.506], [6.506, 0.731, 20.498], [9.673, 0.708, 18.41], [2.913, 2.954, 17.334], [1.255, 0.778, 22.456], [6.51, 5.981, 20.495], [6.511, 3.26, 20.695], [3.007, 9.984, 22.083], [6.056, 5.969, 12.718], [1.438, 3.876, 13.558], [8.251, 7.14, 18.895], [2.445, 2.324, 12.224], [4.369, 5.908, 14.081], [10.344, 5.76, 13.099], [10.34, 7.072, 16.487], [8.333, 2.2, 18.873], [4.27, 9.853, 14.961], [0.585, 4.597, 18.209], [9.001, 5.819, 15.062], [3.269, 8.362, 10.596]]}, "run_times": ["melt and quench of 2 cells with the learned potential PET-MAD, 64 runs (156 atoms): 2,606 to 5,207 s each on 4 vCPUs (AMD EPYC, Intel Xeon).", "r²SCAN relaxation, 128 runs (156 atoms): 310 to 4,120 s each on 16 vCPUs (AMD EPYC, Intel Xeon).", "HSE06 single point, 4 runs (156 atoms): 414 to 1,351 s each on 16 vCPUs (AMD EPYC)."]}